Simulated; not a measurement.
{"formula": "K2Mg(CO3)2", "space_group": "R-3m", "property": "electronic permittivity and Born charges", "method": {"name": "HSE06 perturbation theory, with the ions held, on the structure from r²SCAN", "program": "dft", "known_error": "In our tests of HSE06 on 19 crystals without moments, the electronic permittivity was typically 2% from the measured one, and at worst 35% too low."}, "notes": ["The indices and the reflectance, at normal incidence, hold well below the gap and above the vibrations, and the polarisability is by Clausius and Mossotti's relation. A single permittivity is a mean over directions, and the single index and the reflectance follow from the mean electronic permittivity. The principal indices are listed lowest first, and the birefringence is their spread.", "Tensors have x along a and y in the plane of a and b, and a Born tensor is that of the atom at its site's listed position, with a row for each direction of the field.", "The structure's stability wasn't tested in HSE06.", "The remaining notes are on the crystal's structure and ground state.", "The gap in r²SCAN is typically 20 to 30% too narrow, by our tests."], "values": {"electronic_permittivity": 2.43, "refractive_index": 1.56, "principal_refractive_indices": [1.458, 1.607, 1.607], "birefringence": 0.149, "reflectance_below_the_gap": 0.048, "electronic_polarisability_Å3_per_formula_unit": 10.2, "electronic_permittivity_tensor": [[2.58, 0, 0], [0, 2.58, 0], [0, 0, 2.13]], "born_charges_e": [{"site": "K", "mean": 1.19, "tensor": [[1.22, 0, 0], [0, 1.22, 0], [0, 0, 1.14]]}, {"site": "Mg", "mean": 2.41, "tensor": [[2.59, 0, 0], [0, 2.59, 0], [0, 0, 2.07]]}, {"site": "C", "mean": 2.14, "tensor": [[3.03, 0, 0], [0, 3.03, 0], [0, 0, 0.36]]}, {"site": "O", "mean": -1.51, "tensor": [[-2.2, 0.6, -0.03], [0.6, -1.5, 0.02], [-0.06, 0.04, -0.85]]}]}, "structure": {"cell": {"a": 5.154, "c": 17.184}, "sites": [["K", "6c", 0, 0, 0.2103], ["Mg", "3a", 0, 0, 0], ["C", "6c", 0, 0, 0.404], ["O", "18h", 0.1443, 0.8557, 0.5947]], "relaxed_in": "r²SCAN", "starting_structure": "a calculated one from the Materials Project"}, "ground_state": {"method": "r²SCAN", "program": "dft", "energy_above_hull_meV_per_atom": 0, "magnetic_order": "none"}, "run_times": {"this_property": ["HSE06 single point (11 atoms, 25 k-points): 6 s on 16 vCPUs (AMD EPYC).", "HSE06 DFPT permittivity and Born charges with their ground state (11 atoms, 25 k-points, further k-points of its own for the field's response): 20 s on 16 vCPUs (AMD EPYC).", "Together these used 6.9 vCPU-minutes."]}}